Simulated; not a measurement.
{"formula": "ZnCr2(SeO3)4", "space_group": "Pc", "property": "refractive index and optical absorption", "method": {"name": "r²SCAN+U by independent particles, moved to HSE06's gap, without excitons, local fields, phonons or spin–orbit coupling", "program": "dft", "known_error": "We have no test on magnets, and in our tests on 54 other crystals with direct gaps over 1.2 eV, it missed the refractive index measured below the gap by 3% on average."}, "notes": ["In a magnet one shift for all transitions is crude, and those within an ion's own shell, which colour many such crystals, are missing.", "The onsets share the error of HSE06's gap. In our tests on 44 magnetic insulators of 3d metals, HSE06 missed the measured gap, mostly an edge of absorption, by 0.7 eV on average, and was usually too wide.", "The remaining notes are on the crystal's structure and ground state.", "In our tests on oxides, the gap in r²SCAN with a U missed measured ones by 0.5 eV on average, and was about as often too wide as too narrow.", "r²SCAN+U can choose the wrong magnetic order, or give one to a crystal that really has none."], "caution": "The crystal's structure or ground state is in some doubt; see the notes after the results.", "values": {"refractive_index_at_long_wavelengths": 1.93, "electronic_permittivity": 3.73, "refractive_index_at_589_nm": 1.97, "refractive_index_at_589_nm_by_polarisation": {"at 24° from c": 1.96, "along b": 1.96, "at 22° from a": 2.0}, "birefringence_at_long_wavelengths": 0.033, "birefringence_at_589_nm": 0.035, "abbe_number": 31, "onset_of_direct_absorption_at_1_per_μm_eV": 4.3, "onset_above_band_gap_eV": 0.34, "onset_of_direct_absorption_at_10_per_μm_eV": 5.42, "direct_absorption_at_589_nm_per_μm": 0, "efficiency_of_an_ideal_solar_cell_0.5_μm_thick_by_direct_absorption_percent": 0.0}, "structure": {"cell": {"a": 8.104, "b": 7.965, "c": 7.993, "beta": 91.87}, "sites": [["Zn", "2a", -0.005, 0.1027, 0.007], ["Cr", "2a", 0.1569, 0.2539, 0.4155], ["Cr", "2a", 0.6534, 0.2411, 0.9106], ["Se", "2a", 0.3415, 0.0744, 0.1124], ["Se", "2a", 0.4764, 0.4391, 0.5823], ["Se", "2a", 0.7396, 0.1814, 0.3337], ["Se", "2a", 0.9771, 0.4097, 0.7187], ["O", "2a", 0.0604, 0.4772, 0.3791], ["O", "2a", 0.1436, 0.2996, 0.6562], ["O", "2a", 0.171, 0.1926, 0.1733], ["O", "2a", 0.2208, 0.0157, 0.4549], ["O", "2a", 0.3855, 0.3295, 0.4176], ["O", "2a", 0.4339, 0.2252, 0.0039], ["O", "2a", 0.5787, 0.2761, 0.6779], ["O", "2a", 0.6355, 0.0051, 0.3633], ["O", "2a", 0.6408, 0.4763, 0.9781], ["O", "2a", 0.788, 0.1701, 0.1234], ["O", "2a", 0.8887, 0.251, 0.8357], ["O", "2a", 0.9326, 0.1315, 0.4202]], "relaxed_in": "r²SCAN+U (U = 1 eV on Cr)", "starting_structure": "a guess, made by putting other elements into another crystal's structure, and relaxing or resizing it with learned potentials"}, "ground_state": {"method": "r²SCAN+U", "program": "dft", "energy_above_hull_meV_per_atom": 0, "magnetic_order": "ferromagnetic", "kind_of_order_is_decided_in_this_method": false}, "notes_on_the_results": {"notes": ["Every transition is moved up by 1.30 eV, which makes the least direct gap 4.03 eV, as in HSE06. The band gap in HSE06 is 3.96 eV, and without phonons nothing is absorbed between the two.", "The transition across r²SCAN+U's least direct gap, at Γ, is forbidden or nearly so: its Kane energy 2|p|²/m is under 0.01 eV. The first transition at that point whose mean Kane energy is 1 eV or more lies 2.00 eV higher.", "The polarisations' onsets lie close together: their spread, from where one reaches 1 per μm to where all do, is 0.08 eV.", "Up to 11 eV, the mean ε₂, smoothed by 0.1 eV, has a peak of 5.0 at 7.1 eV.", "The remaining notes are on the crystal's structure and ground state.", "The magnetic order is undecided, since the lowest states are too close to rank with confidence.", "The gap depends on the order: in r²SCAN+U and on the same k-points, another state, with opposed spins and no net moment, has a gap that is 0.23 eV wider."]}, "run_times": {"this_property": ["HSE06 single point with band energies (38 atoms, 3×3×3 k-mesh, bands at 8 k-points, spin-polarised): 1.9 min on 32 vCPUs (AMD EPYC).", "r²SCAN+U single point with independent-particle optics (38 atoms, 96 k-points, 48-point k-mesh for the optics, 313 bands, k·p interpolation between the k-points, spin-polarised): 3.0 min on 16 vCPUs (AMD EPYC).", "r²SCAN+U single point with independent-particle optics (38 atoms, 96 k-points, 1 k-point for the optics, 79 empty bands, spin-polarised): 6.0 min on 16 vCPUs (Intel Xeon).", "Together these used 3.4 vCPU-hours."]}}